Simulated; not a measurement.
{"formula": "TaNbMn2", "space_group": "P4/mmm", "property": "optical response and colour of a metal", "method": {"name": "r²SCAN", "program": "dft", "known_error": "In our tests on 21 metals, its reflectance near 633 nm missed the measured one by 4 percentage points in the median, but by 19 to 28 in copper, TiN and AuAl₂, and in an earlier test by 38 in VN."}, "notes": ["The spectrum is that of independent particles, without local fields or spin–orbit coupling. The free electrons' damping isn't calculated, but taken as 0.1 eV. The transitions between bands are smeared by 0.1 eV, and their lifetimes, which would smooth peaks and dips, are left out.", "A reflectance is a flat surface's at normal incidence, and the colour is that of its mirror reflection in daylight. They and ε are means over polarisations. The film is free-standing and has that mean ε, and the sunlight is AM1.5G. The sphere is far smaller than the wavelength, and a value for a range is a mean over photon energy.", "The lowest plasmon is taken as the first energy at which ε₁ rises through zero with an ε₂ under 2, or under 5 if that zero is sharp. The strongest peak of energy loss can lie far higher. Over 8 eV ε₁ often grazes zero, so the plasmon can be many eV wide, and another zero could have counted. Its energy hasn't been tested against measurement."], "structure": {"cell": {"a": 3.047, "c": 6.098}, "sites": [["Ta", "1a", 0, 0, 0], ["Nb", "1b", 0, 0, 0.5], ["Mn", "2h", 0.5, 0.5, 0.2495]], "relaxed_in": "r²SCAN", "starting_structure": "a calculated one from the Alexandria database"}, "values": {"unscreened_plasma_energy_of_free_electrons_eV": 4.86, "polarisation_of_plasmon_and_onset": "none, as they are those of the mean ε", "lowest_plasmon_eV": 22.04, "interband_onset_eV": null, "reflectance_percent": {"450 nm": 62, "550 nm": 62, "633 nm": 60, "650 nm": 60}, "permittivity_at_633_nm": {"ε1": 20, "ε2": 40}, "interband_ε2": {"0.5 eV": 1.5, "0.75 eV": 1.6, "1 eV": 9.5, "1.25 eV": 22, "1.5 eV": 33, "2 eV": 39, "3 eV": 29, "5 eV": 17}, "colour_CIELAB": {"L*": 83, "a*": -1, "b*": 0, "C*": 1}, "sunlight_absorbed_by_an_opaque_piece_percent": 42, "daylight_through_a_10_nm_film_percent": 9, "width_of_hyperbolic_range_eV": 0.0, "absorption_of_a_small_sphere_in_water_um2_per_um3": {"400 to 700 nm": 6.8, "700 to 1350 nm": 2.0}, "mean_interband_ε2_from_800_to_2500_nm": 13}, "ground_state": {"method": "r²SCAN", "program": "dft", "energy_above_hull_meV_per_atom": 32, "magnetic_order": "none"}, "notes_on_the_results": {"notes": ["The mean ε₁ first rises through zero at 0.76 eV, but with an ε₂ of 7.0 that is too damped to count as a plasmon. The lowest zero that is sharp, or has little loss, is the plasmon at 22.04 eV.", "Up to 8 eV, the mean ε₂ of the transitions between bands has a local peak of 43 at 2.2 eV. It is already over 1 at 0.3 eV, the lowest energy that is looked at, so no onset is given. A clear window, in which it stays under 1 just above the plasmon, is looked for only where the plasmon lies under 5 eV.", "Between 0.5 and 5 eV, a small sphere of it in water absorbs with its most prominent peak at 0.74 eV, where its cross-section for each volume is 11 μm² per μm³ and ε is −2.4 + 7.2i. By 5 eV that cross-section has risen further, to 31. The sphere's plasmon needs ε₁ near −3.5 and a small ε₂."]}, "run_times": {"this_property": ["r²SCAN single point with independent-particle optics (4 atoms, 980 k-points, 245-point k-mesh for the optics, 68 bands, k·p interpolation between the k-points): 43 s on 4 vCPUs (AMD EPYC)."]}}